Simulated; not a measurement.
{"formula": "Ti2NbIr", "space_group": "Ama2", "property": "altermagnetism and spin splitting", "method": {"name": "r²SCAN", "program": "dft", "known_error": "Its classing of a given order agreed with a second analysis for all 137 antiferromagnets in our tests, so it is as sure as the calculated order and structure."}, "notes": ["The values leave out spin–orbit coupling."], "caution": "The crystal's structure or ground state is in some doubt; see the notes after the results.", "values": {"is_altermagnet": false, "largest_spin_moment_within_a_sphere_μB": 0.33}, "structure": {"cell": {"a": 5.097, "b": 7.109, "c": 7.092}, "sites": [["Ti", "4a", 0, 0, 0], ["Ti", "4b", 0.25, 0.1233, 0.3705], ["Nb", "4b", 0.25, 0.3725, 0.1201], ["Ir", "4b", 0.25, 0.2479, 0.7466]], "relaxed_in": "r²SCAN", "starting_structure": "a calculated one from the Open Quantum Materials Database"}, "ground_state": {"method": "r²SCAN", "program": "dft", "energy_above_hull_meV_per_atom": 0, "magnetic_order": "antiferromagnetic", "kind_of_order_is_decided_in_this_method": false}, "notes_on_the_results": {"notes": ["In the calculated order, spins are parallel out to 2.55 Å, and opposed in all of the Ti1–Ti1 pairs at 5.02 Å and in none at 5.10 Å. An element's sites are numbered as they come in the structure. The real crystal's pattern can be another.", "It isn't an altermagnet, since a translation takes one spin's atoms to the other's, which makes the two spins' bands the same at every k-point. None of the orders that were searched is one.", "The remaining notes are on the crystal's structure and ground state.", "Learned potentials relaxed some other structures of this formula and put them higher, and DFT didn't calculate them, so one may still be lower.", "The magnetic order is undecided, since the lowest states are too close to rank with confidence. DFT often gives a metal weak moments that the real one lacks, so this one's may not be real."]}}